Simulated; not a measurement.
{"formula": "Ta2Ni3Zn", "space_group": "P6_3/mmc", "property": "optical response and colour of a metal", "method": {"name": "r²SCAN", "program": "dft", "known_error": "In our tests on 21 metals, its reflectance near 633 nm missed the measured one by 4 percentage points in the median, but by 19 to 28 in copper, TiN and AuAl₂, and in an earlier test by 38 in VN."}, "notes": ["The spectrum is that of independent particles, without local fields or spin–orbit coupling. The free electrons' damping isn't calculated, but taken as 0.1 eV. The transitions between bands are smeared by 0.1 eV, and their lifetimes, which would smooth peaks and dips, are left out.", "A reflectance is a flat surface's at normal incidence, and the colour is that of its mirror reflection in daylight. They and ε are means over polarisations. The film is free-standing and has that mean ε, and the sunlight is AM1.5G. The sphere is far smaller than the wavelength, and a value for a range is a mean over photon energy.", "These are the figures of the magnetic order that is given, and can change much with that order. The plasma energy and colour can be far off if the moments are false.", "The lowest plasmon is taken as the first energy at which ε₁ rises through zero with an ε₂ under 2, or under 5 if that zero is sharp. The strongest peak of energy loss can lie far higher. Over 8 eV ε₁ often grazes zero, so the plasmon can be many eV wide, and another zero could have counted. Its energy hasn't been tested against measurement.", "The remaining notes are on the crystal's structure and ground state.", "The magnetic orders were compared without spin–orbit coupling, which is strong on Ta, and can change which is lowest."], "caution": "The crystal's structure or ground state is in some doubt; see the notes after the results.", "values": {"unscreened_plasma_energy_of_free_electrons_eV": 3.02, "least_unscreened_plasma_energy_over_polarisations_eV": 2.96, "polarisation_of_plasmon_and_onset": "none, as they are those of the mean ε", "lowest_plasmon_eV": 18.48, "interband_onset_eV": null, "reflectance_percent": {"450 nm": 59, "550 nm": 62, "633 nm": 60, "650 nm": 60}, "permittivity_at_633_nm": {"ε1": -2.8, "ε2": 27}, "interband_ε2": {"0.5 eV": 93, "0.75 eV": 86, "1 eV": 60, "1.25 eV": 41, "1.5 eV": 37, "2 eV": 27, "3 eV": 14, "5 eV": 8.0}, "plasmonic_quality_−ε1/ε2_at_633_nm": 0.1, "colour_CIELAB": {"L*": 82, "a*": -1, "b*": 2, "C*": 2}, "sunlight_absorbed_by_an_opaque_piece_percent": 36, "daylight_through_a_10_nm_film_percent": 17, "width_of_hyperbolic_range_eV": 0.0, "absorption_of_a_small_sphere_in_water_um2_per_um3": {"400 to 700 nm": 13, "700 to 1350 nm": 3.8}, "mean_interband_ε2_from_800_to_2500_nm": 62}, "structure": {"cell": {"a": 4.842, "c": 7.731}, "sites": [["Ta", "4f", "1/3", "2/3", 0.0618], ["Ni", "6h", 0.8289, 0.6578, 0.25], ["Zn", "2a", 0, 0, 0]], "relaxed_in": "r²SCAN", "starting_structure": "a calculated one from the Alexandria database"}, "ground_state": {"method": "r²SCAN", "program": "dft", "energy_above_hull_meV_per_atom": 68, "magnetic_order": "ferromagnetic", "kind_of_order_is_decided_in_this_method": false}, "notes_on_the_results": {"notes": ["The free electrons' plasma energy is 3.02 eV (3.0 across c and 3.1 along c). The mean ε₁ first rises through zero at 0.44 eV, but with an ε₂ of 111 that is too damped to count as a plasmon. The lowest zero that is sharp, or has little loss, is the plasmon at 18.48 eV.", "The mean ε₂ of the transitions between bands is already over 1 at 0.3 eV, the lowest energy that is looked at, so no onset is given. A clear window, in which it stays under 1 just above the plasmon, is looked for only where the plasmon lies under 5 eV.", "At 633 nm, by axis, ε is −4.8 + 29i across c and 1.3 + 24i along c. Depending on the polarisation, it reflects 63% across c and 56% along c, a contrast of 7 points.", "The absorption of a small sphere of it in water has no strong, clear peak between 0.5 and 5 eV, but rises to 64 μm² per μm³ by 5 eV. The sphere's plasmon needs ε₁ near −3.5 and a small ε₂.", "From 1.77 eV to 2.42 eV, ε₁ is negative for one polarisation and positive for another, and that is the widest of several such stretches. But to count as hyperbolic it has to be larger in size than ε₂ in both, and no such range is 0.05 eV wide. Within that stretch it comes nearest at 2.32 eV, where ε is −9.8 + 21i across c and 1.8 + 24i along c.", "The remaining notes are on the crystal's structure and ground state.", "The magnetic order is undecided, since the lowest states are too close to rank with confidence. DFT often gives a metal weak moments that the real one lacks, so this one's may not be real."]}, "run_times": {"this_property": ["r²SCAN single point with independent-particle optics (12 atoms, 700 k-points, 195 bands, k·p interpolation between the k-points, spin-polarised): 80 s on 16 vCPUs (Intel Xeon)."]}}